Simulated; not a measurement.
{"material": "Pt₂Ga₃ on InP(001)", "family": "metallic compounds on III–V and II–VI semiconductors", "design": {"semiconductor": "InP", "face": "(001)", "contact": "Pt2Ga3"}, "name": "Pt₂Ga₃ on InP(001)", "semiconductor": "InP", "semiconductor_face": "(001)", "contact": "Pt2Ga3", "contact_structure": "relaxed from COD 7221119", "contact_space_group": "P-3m1", "spin": "none, so any magnetic order is left out", "terminating_element": null, "segregated_element": null, "method": "Periodic cells of alternating semiconductor and contact, each with two interfaces and its own orientation of the contact, which takes the strain. The learned potential PET-MAD chose each cell's endings and arrangement. Our DFT code then relaxed all but the semiconductor's middle in r²SCAN (PAW, 480 eV). A barrier joins r²SCAN's Fermi level to the bulk's HSE06 band edges through the electrostatic potential in that middle, with spin–orbit coupling in the valence edge. It and the interface energy are means of the cell's two interfaces. The interface energy is against the bulk semiconductor and the strained contact, whose strain energy is the learned potential's, at the chemical potentials given, and against the pure element for any added atoms. A relaxation has settled once its forces are under 0.12 eV/Å and the next step promises under 0.03 eV, or once they are under 0.35 eV/Å and two steps have gained under 0.03 eV.", "check_against_measurements": {"summary": "This method failed its comparison with measurements on such contacts. Against 47 published barriers of cleanly laid contacts on III–V crystals, nearly all pure metals and two on an antimony-covered face, it was 0.30 eV off (root mean square), and 0.19 eV too low on average. The difference between two contacts on one crystal was 0.22 eV off, which is worse than the 0.17 eV of predicting none, though the difference between two semiconductors under one metal did beat that. These compounds, the ordered alloys and interface energies are unchecked. So these values are this method's, and aren't known to be a real contact's.", "properties": {}}, "notes": ["every interface is clean and at 0 K; the search lets the outer 3 to 4 Å of each crystal mix, which for a reactive metal can take up most or all of the contact, as that may be only 11 Å thick", "the search is short and can miss the lowest arrangement, and the barriers have no image lowering or band bending", "the k-mesh is shifted to leave out the zone's centre, so states at a band's very edge aren't sampled; a negative barrier means that the Fermi level lies in the band, and its size is rough", "VASP supplied the band edges' small steps from the k-mesh to the true extrema, and the spin–orbit shift"], "electron_barrier_eV": 0.49, "hole_barrier_eV": 0.84, "hse06_band_gap_eV": 1.34, "interface_energy_J_per_m2": 0.8, "values_are": "means over the cells", "cells_without_a_result": 0, "barrier_standard_error_eV": 0.08, "barrier_standard_error_is": "from the difference between a cell's two interfaces", "chemical_potentials_against_the_elements_eV": {"In": -0.38, "P": -0.38, "Pt": -0.8, "Ga": -0.54}, "cells": [{"contact_face": "(01-11)", "contact_strains_percent": [-1.7, -2.2], "area_angstrom2": 104.6, "formula": "Ga52In54P54Pt35", "electron_barrier_eV": 0.44, "hole_barrier_eV": 0.89, "interface_energy_J_per_m2": 0.81, "k_mesh": [4, 2, 1], "largest_force_eV_per_angstrom": 0.065, "relaxation_settled": true, "thickest_mixed_layer_angstrom": 0.3, "contact_atoms": 87, "contact_atoms_over_3.6_angstrom_from_the_semiconductors": 62, "structure_from_the_learned_potential": {"lattice_angstrom": [[8.349, 0.0, 0.0], [0.0, 12.523, 0.0], [-1.937, -3.726, 40.444]], "species": ["Ga", "Ga", "Ga", "Ga", "Ga", "Ga", "Ga", "Ga", "Pt", "Pt", "Pt", "Pt", "Ga", "Ga", "Ga", "Ga", "Pt", "Pt", "Pt", "Pt", "Ga", "Ga", "Ga", "Ga", "In", "In", "In", "In", "In", "In", "P", "P", "P", "P", "P", "P", "In", "In", "In", "In", "In", "In", "P", "P", "P", "P", "P", "P", "In", "In", "In", "In", "In", "In", "P", "P", "P", "P", "P", "P", "In", "In", "In", "In", "In", "In", "P", "P", "P", "P", "P", "P", "In", "In", "In", "In", "In", "In", "P", "P", "P", "P", "P", "P", "In", "In", "In", "In", "In", "In", "P", "P", "P", "P", "P", "P", "In", "In", "In", "In", "In", "In", "P", "P", "P", "P", "P", "P", "In", "In", "In", "In", "In", "In", "P", "P", "P", "P", "P", "P", "In", "In", "In", "In", "In", "In", "P", "P", "P", "P", "P", "Pt", "P", "Pt", "Pt", "Ga", "Ga", "Ga", "Ga", "Ga", "Ga", "Ga", "Pt", "Ga", "Pt", "Pt", "Pt", "Pt", "Ga", "Ga", "Ga", "Pt", "Ga", "Pt", "Pt", "Ga", "Ga", "Ga", "Ga", "Ga", "Ga", "Ga", "Ga", "Pt", "Pt", "Pt", "Pt", "Ga", "Ga", "Ga", "Ga", "Pt", "Pt", "Pt", "Pt", "Ga", "Ga", "Ga", "Ga", "Ga", "Ga", "Ga", "Ga", "Pt", "Pt", "Pt", "Pt", "Ga", "Ga", "Ga", "Ga", "Pt", "Pt", "Pt", "Pt"], "cartesian_positions_angstrom": [[3.978, 2.096, -18.102], [8.113, 2.099, -18.097], [6.03, 8.312, -18.108], [1.853, 8.304, -18.102], [8.111, 12.038, -17.079], [3.94, 12.039, -17.079], [6.028, 5.787, -16.87], [1.82, 5.774, -16.864], [1.833, 10.569, -16.69], [6.008, 10.568, -16.683], [3.99, 4.282, -16.285], [8.122, 4.289, -16.216], [1.894, 2.739, -15.974], [8.068, 9.318, -15.948], [3.889, 9.327, -15.945], [6.068, 2.845, -15.815], [8.145, 1.462, -15.561], [4.004, 1.467, -15.557], [1.789, 7.904, -15.492], [5.961, 7.915, -15.487], [3.86, 6.507, -15.216], [8.003, 6.508, -15.144], [6.106, 12.467, -15.077], [1.932, 12.462, -15.073], [3.475, 3.976, -13.508], [0.558, 4.018, -13.491], [4.068, 0.075, -13.179], [8.268, 0.088, -13.174], [4.862, 8.348, -13.117], [0.738, 8.372, -13.113], [4.168, 6.137, -11.97], [0.02, 6.168, -11.958], [8.354, 10.448, -11.815], [4.175, 10.439, -11.816], [4.124, 2.166, -11.756], [8.32, 2.177, -11.75], [6.268, 6.18, -10.455], [2.108, 6.215, -10.415], [6.225, 2.152, -10.308], [2.086, 10.446, -10.29], [6.26, 10.445, -10.297], [2.053, 2.101, -10.267], [6.257, 8.289, -8.934], [2.084, 8.305, -8.906], [6.27, 0.023, -8.861], [2.096, 12.521, -8.824], [2.088, 4.204, -8.832], [6.261, 4.211, -8.826], [4.19, 12.518, -7.36], [4.169, 4.194, -7.361], [4.178, 8.334, -7.416], [-0.003, 12.518, -7.36], [0.003, 4.194, -7.362], [-0.011, 8.332, -7.418], [4.179, 2.09, -5.906], [4.176, 6.278, -5.9], [4.18, 10.414, -5.921], [0.001, 2.09, -5.907], [-0.001, 6.277, -5.901], [-0.004, 10.413, -5.922], [6.262, 10.436, -4.428], [6.262, 2.087, -4.428], [6.262, 6.262, -4.428], [2.087, 10.436, -4.428], [2.087, 2.087, -4.428], [2.087, 6.262, -4.428], [6.262, 0.0, -2.952], [6.262, 4.174, -2.952], [6.262, 8.349, -2.952], [2.087, 0.0, -2.952], [2.087, 4.174, -2.952], [2.087, 8.349, -2.952], [0.0, 8.349, -1.476], [0.0, 12.524, -1.476], [0.0, 4.174, -1.476], [4.174, 8.349, -1.476], [4.174, 12.524, -1.476], [4.174, 4.174, -1.476], [0.0, 10.436, 0.0], [0.0, 2.087, 0.0], [0.0, 6.262, 0.0], [4.174, 10.436, 0.0], [4.174, 2.087, 0.0], [4.174, 6.262, 0.0], [2.087, 6.262, 1.476], [2.087, 10.436, 1.476], [2.087, 2.087, 1.476], [6.262, 6.262, 1.476], [6.262, 10.436, 1.476], [6.262, 2.087, 1.476], [2.087, 8.349, 2.952], [2.087, 0.0, 2.952], [2.087, 4.174, 2.952], [6.262, 8.349, 2.952], [6.262, 0.0, 2.952], [6.262, 4.174, 2.952], [4.174, 4.174, 4.428], [4.174, 8.349, 4.428], [4.174, 12.524, 4.428], [0.0, 4.174, 4.428], [0.0, 8.349, 4.428], [0.0, 0.0, 4.428], [4.204, 6.264, 5.914], [4.195, 10.436, 5.902], [4.193, 2.083, 5.898], [-0.026, 6.263, 5.914], [-0.019, 10.435, 5.9], [-0.022, 2.081, 5.888], [6.265, 2.067, 7.406], [6.262, 6.233, 7.456], [6.263, 10.474, 7.424], [2.078, 2.058, 7.331], [2.089, 6.313, 7.344], [2.086, 10.425, 7.342], [2.082, 12.492, 8.789], [2.073, 4.19, 8.719], [2.067, 8.377, 8.864], [6.257, 8.373, 8.888], [6.247, 0.026, 8.948], [6.276, 4.107, 8.936], [0.049, 0.095, 10.374], [4.097, 0.089, 10.387], [4.081, 4.027, 10.276], [0.097, 4.14, 10.343], [4.153, 8.397, 10.35], [-0.01, 8.387, 10.381], [0.962, 2.11, 11.741], [4.156, 6.204, 11.724], [0.029, 10.506, 11.874], [4.168, 10.473, 11.884], [8.324, 6.258, 11.824], [3.34, 2.087, 12.073], [5.734, 1.727, 12.481], [2.056, 6.329, 12.838], [6.206, 6.191, 12.852], [6.282, 10.837, 13.073], [2.097, 10.89, 13.134], [3.255, 4.205, 13.32], [6.74, 3.798, 13.277], [0.153, 1.818, 13.97], [6.155, 8.275, 14.223], [2.033, 8.248, 14.36], [6.286, 0.447, 14.488], [4.135, 1.85, 14.475], [2.12, 0.405, 14.684], [8.274, 6.768, 14.674], [4.097, 6.743, 14.743], [8.131, 3.793, 15.524], [4.194, 11.74, 15.319], [8.323, 11.816, 15.32], [1.886, 5.383, 15.301], [4.046, 3.94, 15.8], [6.171, 5.528, 15.383], [6.236, 10.292, 15.667], [2.036, 10.259, 15.726], [8.272, 8.749, 16.168], [1.898, 2.439, 16.18], [4.145, 8.761, 16.181], [6.162, 2.36, 16.223], [8.268, 6.192, 17.27], [2.052, -0.068, 17.377], [4.056, 6.191, 17.295], [6.222, -0.086, 17.377], [1.96, 4.654, 17.748], [4.127, 10.955, 17.792], [6.197, 4.653, 17.743], [8.302, 10.967, 17.773], [4.088, 3.269, 18.298], [6.204, 9.524, 18.203], [8.253, 3.247, 18.211], [2.024, 9.512, 18.212], [8.273, 8.181, 18.805], [1.994, 1.916, 18.866], [4.109, 8.165, 18.805], [6.188, 1.9, 18.876], [1.996, 6.646, 19.237], [4.096, 0.402, 19.331], [6.191, 6.641, 19.228], [8.285, 0.392, 19.335], [1.983, 4.086, 20.395], [4.106, 10.437, 20.424], [6.193, 4.09, 20.385], [8.276, 10.435, 20.428], [4.097, 2.586, 20.846], [6.186, 8.943, 20.772], [8.263, 2.566, 20.861], [2.015, 8.942, 20.769], [6.182, 1.278, 21.564], [8.271, 7.518, 21.306], [2.011, 1.297, 21.56], [4.099, 7.514, 21.31], [2.008, 6.102, 21.786], [4.106, -0.122, 22.009], [6.186, 6.102, 21.786], [8.28, -0.134, 22.019]]}, "structure_relaxed_in_r2scan": {"lattice_angstrom": [[8.349, 0.0, 0.0], [0.0, 12.523, 0.0], [-1.932, -3.739, 40.451]], "species": ["Ga", "Ga", "Ga", "Ga", "Ga", "Ga", "Ga", "Ga", "Pt", "Pt", "Pt", "Pt", "Ga", "Ga", "Ga", "Ga", "Pt", "Pt", "Pt", "Pt", "Ga", "Ga", "Ga", "Ga", "In", "In", "In", "In", "In", "In", "P", "P", "P", "P", "P", "P", "In", "In", "In", "In", "In", "In", "P", "P", "P", "P", "P", "P", "In", "In", "In", "In", "In", "In", "P", "P", "P", "P", "P", "P", "In", "In", "In", "In", "In", "In", "P", "P", "P", "P", "P", "P", "In", "In", "In", "In", "In", "In", "P", "P", "P", "P", "P", "P", "In", "In", "In", "In", "In", "In", "P", "P", "P", "P", "P", "P", "In", "In", "In", "In", "In", "In", "P", "P", "P", "P", "P", "P", "In", "In", "In", "In", "In", "In", "P", "P", "P", "P", "P", "P", "In", "In", "In", "In", "In", "In", "P", "P", "P", "P", "P", "Pt", "P", "Pt", "Pt", "Ga", "Ga", "Ga", "Ga", "Ga", "Ga", "Ga", "Pt", "Ga", "Pt", "Pt", "Pt", "Pt", "Ga", "Ga", "Ga", "Pt", "Ga", "Pt", "Pt", "Ga", "Ga", "Ga", "Ga", "Ga", "Ga", "Ga", "Ga", "Pt", "Pt", "Pt", "Pt", "Ga", "Ga", "Ga", "Ga", "Pt", "Pt", "Pt", "Pt", "Ga", "Ga", "Ga", "Ga", "Ga", "Ga", "Ga", "Ga", "Pt", "Pt", "Pt", "Pt", "Ga", "Ga", "Ga", "Ga", "Pt", "Pt", "Pt", "Pt"], "cartesian_positions_angstrom": [[3.985, 2.094, -18.089], [8.109, 2.094, -18.086], [6.032, 8.332, -18.108], [1.852, 8.328, -18.101], [8.111, 12.036, -17.08], [3.939, 12.037, -17.084], [6.046, 5.773, -16.903], [1.822, 5.77, -16.909], [1.833, 10.594, -16.676], [6.01, 10.596, -16.674], [3.99, 4.293, -16.315], [8.137, 4.301, -16.229], [1.895, 2.752, -16.001], [8.078, 9.331, -15.976], [3.9, 9.341, -15.98], [6.068, 2.874, -15.804], [8.146, 1.48, -15.558], [4.001, 1.482, -15.548], [1.808, 7.898, -15.5], [5.975, 7.916, -15.5], [3.884, 6.528, -15.331], [8.026, 6.534, -15.24], [6.1, 12.534, -15.118], [1.926, 12.538, -15.121], [3.486, 4.003, -13.499], [0.589, 4.05, -13.472], [4.07, 0.07, -13.168], [8.251, 0.09, -13.167], [4.842, 8.291, -13.12], [0.746, 8.333, -13.106], [4.166, 6.113, -11.923], [0.011, 6.162, -11.916], [8.341, 10.435, -11.842], [4.157, 10.415, -11.842], [4.139, 2.164, -11.75], [8.319, 2.182, -11.744], [6.264, 6.162, -10.428], [2.1, 6.203, -10.396], [6.232, 2.146, -10.299], [2.074, 10.443, -10.315], [6.246, 10.439, -10.325], [2.058, 2.096, -10.274], [6.253, 8.292, -8.932], [2.08, 8.309, -8.907], [6.262, 0.012, -8.868], [2.089, 12.515, -8.836], [2.086, 4.189, -8.818], [6.261, 4.196, -8.804], [4.184, 12.515, -7.372], [4.167, 4.187, -7.356], [4.176, 8.334, -7.422], [-0.008, 12.514, -7.374], [0.005, 4.185, -7.356], [-0.014, 8.331, -7.424], [4.175, 2.084, -5.9], [4.173, 6.277, -5.898], [4.176, 10.415, -5.918], [-0.0, 2.082, -5.901], [-0.001, 6.276, -5.898], [-0.004, 10.413, -5.919], [6.262, 10.436, -4.428], [6.262, 2.087, -4.428], [6.262, 6.262, -4.428], [2.087, 10.436, -4.428], [2.087, 2.087, -4.428], [2.087, 6.262, -4.428], [6.262, 0.0, -2.952], [6.262, 4.174, -2.952], [6.262, 8.349, -2.952], [2.087, 0.0, -2.952], [2.087, 4.174, -2.952], [2.087, 8.349, -2.952], [0.0, 8.349, -1.476], [0.0, 12.524, -1.476], [0.0, 4.174, -1.476], [4.174, 8.349, -1.476], [4.174, 12.524, -1.476], [4.174, 4.174, -1.476], [0.0, 10.436, 0.0], [0.0, 2.087, 0.0], [0.0, 6.262, 0.0], [4.174, 10.436, 0.0], [4.174, 2.087, 0.0], [4.174, 6.262, 0.0], [2.087, 6.262, 1.476], [2.087, 10.436, 1.476], [2.087, 2.087, 1.476], [6.262, 6.262, 1.476], [6.262, 10.436, 1.476], [6.262, 2.087, 1.476], [2.087, 8.349, 2.952], [2.087, 0.0, 2.952], [2.087, 4.174, 2.952], [6.262, 8.349, 2.952], [6.262, 0.0, 2.952], [6.262, 4.174, 2.952], [4.174, 4.174, 4.428], [4.174, 8.349, 4.428], [4.174, 12.524, 4.428], [0.0, 4.174, 4.428], [0.0, 8.349, 4.428], [0.0, 0.0, 4.428], [4.202, 6.266, 5.912], [4.19, 10.438, 5.903], [4.188, 2.086, 5.902], [-0.026, 6.262, 5.921], [-0.015, 10.439, 5.901], [-0.019, 2.085, 5.898], [6.261, 2.071, 7.406], [6.255, 6.234, 7.46], [6.263, 10.479, 7.413], [2.081, 2.063, 7.345], [2.094, 6.318, 7.348], [2.087, 10.434, 7.35], [2.078, 12.503, 8.812], [2.08, 4.201, 8.74], [2.083, 8.378, 8.866], [6.271, 8.379, 8.874], [6.247, 0.026, 8.941], [6.257, 4.112, 8.952], [0.034, 0.095, 10.373], [4.102, 0.104, 10.4], [4.065, 3.991, 10.32], [0.091, 4.139, 10.325], [4.178, 8.423, 10.336], [0.005, 8.408, 10.369], [0.877, 2.126, 11.75], [4.131, 6.244, 11.731], [0.025, 10.505, 11.875], [4.172, 10.478, 11.88], [8.29, 6.276, 11.8], [3.281, 2.087, 12.14], [5.687, 1.722, 12.448], [2.024, 6.334, 12.78], [6.187, 6.17, 12.807], [6.273, 10.816, 13.083], [2.097, 10.916, 13.13], [3.222, 4.203, 13.381], [6.792, 3.774, 13.264], [0.156, 1.783, 14.01], [6.181, 8.232, 14.282], [2.028, 8.229, 14.373], [6.271, 0.457, 14.446], [4.124, 1.834, 14.518], [2.122, 0.394, 14.701], [8.269, 6.77, 14.695], [4.102, 6.747, 14.713], [8.161, 3.802, 15.533], [4.191, 11.704, 15.312], [8.313, 11.81, 15.316], [1.909, 5.432, 15.323], [4.076, 3.946, 15.817], [6.178, 5.5, 15.354], [6.243, 10.298, 15.673], [2.024, 10.256, 15.738], [8.278, 8.76, 16.188], [1.918, 2.44, 16.195], [4.126, 8.769, 16.183], [6.186, 2.376, 16.223], [8.266, 6.181, 17.271], [2.054, -0.052, 17.342], [4.083, 6.187, 17.268], [6.219, -0.073, 17.338], [1.968, 4.661, 17.746], [4.139, 10.958, 17.791], [6.217, 4.673, 17.758], [8.3, 10.979, 17.775], [4.088, 3.271, 18.306], [6.209, 9.543, 18.221], [8.26, 3.251, 18.225], [2.031, 9.534, 18.228], [8.279, 8.162, 18.806], [1.987, 1.905, 18.865], [4.112, 8.133, 18.797], [6.181, 1.901, 18.849], [2.002, 6.644, 19.245], [4.093, 0.415, 19.334], [6.201, 6.646, 19.255], [8.28, 0.408, 19.334], [1.986, 4.067, 20.393], [4.115, 10.417, 20.418], [6.192, 4.076, 20.386], [8.281, 10.418, 20.422], [4.102, 2.598, 20.85], [6.192, 8.936, 20.762], [8.258, 2.574, 20.872], [2.025, 8.943, 20.759], [6.185, 1.228, 21.501], [8.281, 7.505, 21.323], [2.019, 1.259, 21.52], [4.106, 7.502, 21.321], [2.014, 6.087, 21.777], [4.117, -0.142, 22.002], [6.19, 6.089, 21.787], [8.285, -0.151, 22.008]]}}, {"contact_face": "(01-11)", "contact_strains_percent": [3.6, 3.1], "area_angstrom2": 87.1, "formula": "Ga42In45P44Pt30", "electron_barrier_eV": 0.49, "hole_barrier_eV": 0.85, "interface_energy_J_per_m2": 0.78, "rough_electron_barriers_at_the_semiconductors_upper_and_lower_faces_from_the_field_in_its_middle_eV": [0.37, 0.61], "k_mesh": [4, 4, 1], "largest_force_eV_per_angstrom": 0.078, "relaxation_settled": true, "thickest_mixed_layer_angstrom": 0.0, "contact_atoms": 72, "contact_atoms_over_3.6_angstrom_from_the_semiconductors": 48, "structure_from_the_learned_potential": {"lattice_angstrom": [[4.174, 8.349, 0.0], [-8.349, 4.174, 0.0], [-0.196, -4.46, 40.515]], "species": ["Pt", "Pt", "Pt", "Ga", "Ga", "Ga", "Ga", "Ga", "Ga", "Pt", "Pt", "Pt", "Ga", "Ga", "Ga", "Pt", "Pt", "Ga", "Pt", "P", "P", "P", "P", "In", "In", "In", "In", "In", "P", "P", "P", "P", "P", "In", "In", "In", "In", "In", "P", "P", "P", "P", "P", "In", "In", "In", "In", "In", "P", "P", "P", "P", "P", "In", "In", "In", "In", "In", "P", "P", "P", "P", "P", "In", "In", "In", "In", "In", "P", "P", "P", "P", "P", "In", "In", "In", "In", "In", "P", "P", "P", "P", "P", "In", "In", "In", "In", "In", "P", "P", "P", "P", "P", "In", "In", "In", "In", "In", "P", "P", "P", "P", "P", "In", "In", "In", "In", "In", "Ga", "Ga", "Pt", "Pt", "Pt", "Pt", "Ga", "Ga", "Ga", "Pt", "Pt", "Ga", "Ga", "Ga", "Ga", "Ga", "Ga", "Pt", "Pt", "Pt", "Ga", "Ga", "Ga", "Pt", "Pt", "Pt", "Ga", "Ga", "Ga", "Ga", "Ga", "Ga", "Pt", "Pt", "Pt", "Ga", "Ga", "Ga", "Pt", "Pt", "Pt", "Ga", "Ga", "Ga", "Ga", "Ga", "Ga", "Pt", "Pt", "Pt", "Ga", "Ga", "Ga"], "cartesian_positions_angstrom": [[2.063, 8.825, -15.674], [-6.649, 5.925, -15.557], [-2.027, 7.657, -15.569], [-4.53, 8.218, -15.365], [-0.628, 2.714, -15.286], [-0.377, 9.752, -15.169], [-1.523, 5.551, -14.302], [2.626, 6.388, -14.019], [-5.696, 3.786, -13.918], [-4.262, 6.044, -13.996], [0.329, 7.488, -13.693], [-8.173, 4.141, -13.413], [-6.69, 7.296, -13.391], [-2.047, 1.411, -13.326], [-1.997, 8.703, -13.146], [-4.512, 8.577, -12.834], [-0.728, 3.797, -12.824], [-3.244, 4.23, -12.561], [-0.157, 10.361, -12.546], [-0.006, 5.961, -11.941], [-4.147, 10.689, -11.881], [0.093, 1.77, -11.758], [-4.077, 6.482, -11.624], [-1.873, 10.51, -10.487], [2.078, 6.221, -10.423], [-2.367, 2.036, -10.43], [-1.902, 6.344, -10.248], [-6.198, 6.198, -10.187], [-2.09, 4.14, -8.901], [2.032, 8.32, -8.895], [-2.06, 8.469, -8.86], [2.085, 4.19, -8.843], [-6.231, 4.092, -8.8], [-0.003, 8.358, -7.362], [-4.133, 4.176, -7.359], [-4.158, 8.37, -7.396], [-0.039, -0.011, -7.424], [-0.018, 4.153, -7.392], [-4.165, 2.089, -5.884], [-4.165, 6.279, -5.909], [-4.18, 10.446, -5.906], [-0.001, 2.066, -5.916], [-0.01, 6.248, -5.908], [2.087, 6.262, -4.428], [-2.087, 2.087, -4.428], [-2.087, 6.262, -4.428], [-2.087, 10.436, -4.428], [-6.262, 6.262, -4.428], [2.087, 8.349, -2.952], [-2.087, 4.174, -2.952], [-2.087, 8.349, -2.952], [-6.262, 4.174, -2.952], [2.087, 4.174, -2.952], [-4.174, 8.349, -1.476], [0.0, 0.0, -1.476], [0.0, 4.174, -1.476], [0.0, 8.349, -1.476], [-4.174, 4.174, -1.476], [-4.174, 10.436, 0.0], [0.0, 2.087, 0.0], [0.0, 6.262, 0.0], [-4.174, 2.087, 0.0], [-4.174, 6.262, 0.0], [-2.087, 6.262, 1.476], [-2.087, 10.436, 1.476], [-6.262, 6.262, 1.476], [2.087, 6.262, 1.476], [-2.087, 2.087, 1.476], [-2.087, 8.349, 2.952], [-6.262, 4.174, 2.952], [2.087, 4.174, 2.952], [2.087, 8.349, 2.952], [-2.087, 4.174, 2.952], [0.0, 4.174, 4.428], [0.0, 8.349, 4.428], [-4.174, 4.174, 4.428], [-4.174, 8.349, 4.428], [0.0, 0.0, 4.428], [-0.02, 6.267, 5.911], [-4.154, 2.086, 5.913], [-4.172, 6.256, 5.909], [-4.172, 10.436, 5.9], [0.001, 2.085, 5.904], [-6.262, 6.23, 7.375], [2.079, 6.304, 7.359], [-2.068, 2.089, 7.398], [-2.102, 6.267, 7.402], [-2.081, 10.428, 7.364], [2.073, 4.186, 8.774], [-2.041, 8.367, 8.872], [-6.312, 4.14, 8.878], [-2.141, 4.173, 8.893], [2.168, 8.359, 8.898], [-4.203, 8.447, 10.233], [0.01, 4.162, 10.263], [0.077, 8.387, 10.335], [-4.257, 4.091, 10.363], [-4.14, 12.472, 10.488], [-4.28, 6.309, 11.64], [0.196, 6.242, 11.742], [-0.054, 2.153, 11.835], [-0.069, 10.392, 11.957], [-4.188, 10.337, 11.966], [-2.053, 6.505, 12.784], [-6.286, 6.788, 13.203], [-2.134, 2.081, 13.405], [-2.117, 9.683, 13.438], [2.059, 6.337, 13.6], [-7.367, 3.784, 15.136], [-3.184, 5.157, 15.19], [2.714, 8.526, 15.227], [-1.772, 7.3, 15.255], [1.76, 4.308, 15.434], [-5.665, 5.642, 15.537], [-4.183, 7.801, 15.714], [0.198, 2.205, 15.744], [0.289, 8.619, 15.728], [-2.242, 3.009, 15.984], [-2.508, 9.934, 16.098], [-0.514, 5.244, 16.133], [-4.899, 3.465, 16.422], [3.179, 6.329, 16.393], [-1.663, 0.908, 17.722], [-1.724, 7.824, 17.757], [-5.86, 6.494, 17.931], [-0.029, 9.917, 17.957], [-0.054, 3.062, 18.142], [-4.253, 8.621, 18.187], [-2.663, 10.752, 18.475], [-2.608, 3.805, 18.369], [1.55, 5.061, 18.38], [3.125, 7.125, 18.947], [-5.123, 4.31, 19.041], [-0.922, 5.745, 18.932], [0.599, 7.911, 19.37], [-7.786, 5.125, 19.423], [-3.521, 6.539, 19.452], [-4.444, 2.218, 20.531], [-0.265, 3.644, 20.664], [-4.441, 9.197, 20.691], [-2.844, 11.305, 20.993], [-2.802, 4.365, 20.921], [1.341, 5.783, 20.976], [2.953, 7.865, 21.371], [-5.405, 5.086, 21.434], [-1.21, 6.5, 21.37], [0.36, 8.568, 21.881], [0.43, 1.573, 21.926], [-3.776, 7.095, 21.982], [-2.206, 9.308, 22.416], [-2.216, 2.383, 22.373], [-6.3, 7.907, 22.318], [-7.205, 3.558, 23.538], [-2.931, 5.036, 23.432], [1.182, 6.368, 23.45], [2.73, 8.627, 23.767], [-5.657, 5.695, 23.904], [-1.469, 7.155, 23.852], [0.232, 8.983, 24.373], [0.207, 2.36, 24.361], [-3.998, 7.646, 24.592]]}, "structure_relaxed_in_r2scan": {"lattice_angstrom": [[4.174, 8.349, 0.0], [-8.349, 4.174, 0.0], [-0.17, -4.474, 40.525]], "species": ["Pt", "Pt", "Pt", "Ga", "Ga", "Ga", "Ga", "Ga", "Ga", "Pt", "Pt", "Pt", "Ga", "Ga", "Ga", "Pt", "Pt", "Ga", "Pt", "P", "P", "P", "P", "In", "In", "In", "In", "In", "P", "P", "P", "P", "P", "In", "In", "In", "In", "In", "P", "P", "P", "P", "P", "In", "In", "In", "In", "In", "P", "P", "P", "P", "P", "In", "In", "In", "In", "In", "P", "P", "P", "P", "P", "In", "In", "In", "In", "In", "P", "P", "P", "P", "P", "In", "In", "In", "In", "In", "P", "P", "P", "P", "P", "In", "In", "In", "In", "In", "P", "P", "P", "P", "P", "In", "In", "In", "In", "In", "P", "P", "P", "P", "P", "In", "In", "In", "In", "In", "Ga", "Ga", "Pt", "Pt", "Pt", "Pt", "Ga", "Ga", "Ga", "Pt", "Pt", "Ga", "Ga", "Ga", "Ga", "Ga", "Ga", "Pt", "Pt", "Pt", "Ga", "Ga", "Ga", "Pt", "Pt", "Pt", "Ga", "Ga", "Ga", "Ga", "Ga", "Ga", "Pt", "Pt", "Pt", "Ga", "Ga", "Ga", "Pt", "Pt", "Pt", "Ga", "Ga", "Ga", "Ga", "Ga", "Ga", "Pt", "Pt", "Pt", "Ga", "Ga", "Ga"], "cartesian_positions_angstrom": [[2.021, 8.812, -15.666], [-6.71, 5.896, -15.594], [-2.028, 7.751, -15.556], [-4.531, 8.278, -15.356], [-0.655, 2.748, -15.282], [-0.366, 9.77, -15.157], [-1.589, 5.56, -14.35], [2.615, 6.445, -14.041], [-5.695, 3.752, -13.946], [-4.308, 6.056, -14.014], [0.25, 7.411, -13.71], [-8.146, 4.184, -13.438], [-6.687, 7.217, -13.429], [-2.009, 1.474, -13.332], [-1.994, 8.737, -13.118], [-4.529, 8.604, -12.838], [-0.721, 3.837, -12.868], [-3.254, 4.246, -12.592], [-0.128, 10.354, -12.537], [0.008, 5.941, -11.897], [-4.156, 10.704, -11.91], [0.143, 1.806, -11.764], [-4.085, 6.496, -11.629], [-1.886, 10.501, -10.494], [2.091, 6.22, -10.409], [-2.392, 2.023, -10.44], [-1.906, 6.32, -10.239], [-6.188, 6.195, -10.17], [-2.084, 4.123, -8.898], [2.046, 8.316, -8.894], [-2.075, 8.448, -8.867], [2.095, 4.185, -8.834], [-6.228, 4.085, -8.799], [-0.006, 8.35, -7.366], [-4.126, 4.167, -7.357], [-4.154, 8.36, -7.38], [-0.03, -0.017, -7.412], [-0.016, 4.145, -7.388], [-4.165, 2.081, -5.883], [-4.168, 6.267, -5.903], [-4.179, 10.441, -5.898], [0.001, 2.064, -5.909], [-0.007, 6.245, -5.909], [2.087, 6.262, -4.428], [-2.087, 2.087, -4.428], [-2.087, 6.262, -4.428], [-2.087, 10.436, -4.428], [-6.262, 6.262, -4.428], [2.087, 8.349, -2.952], [-2.087, 4.174, -2.952], [-2.087, 8.349, -2.952], [-6.262, 4.174, -2.952], [2.087, 4.174, -2.952], [-4.174, 8.349, -1.476], [0.0, 0.0, -1.476], [0.0, 4.174, -1.476], [0.0, 8.349, -1.476], [-4.174, 4.174, -1.476], [-4.174, 10.436, 0.0], [0.0, 2.087, 0.0], [0.0, 6.262, 0.0], [-4.174, 2.087, 0.0], [-4.174, 6.262, 0.0], [-2.087, 6.262, 1.476], [-2.087, 10.436, 1.476], [-6.262, 6.262, 1.476], [2.087, 6.262, 1.476], [-2.087, 2.087, 1.476], [-2.087, 8.349, 2.952], [-6.262, 4.174, 2.952], [2.087, 4.174, 2.952], [2.087, 8.349, 2.952], [-2.087, 4.174, 2.952], [0.0, 4.174, 4.428], [0.0, 8.349, 4.428], [-4.174, 4.174, 4.428], [-4.174, 8.349, 4.428], [0.0, 0.0, 4.428], [-0.016, 6.266, 5.914], [-4.155, 2.085, 5.916], [-4.169, 6.256, 5.91], [-4.171, 10.436, 5.902], [0.002, 2.085, 5.907], [-6.257, 6.222, 7.376], [2.083, 6.301, 7.367], [-2.066, 2.085, 7.406], [-2.098, 6.261, 7.409], [-2.081, 10.417, 7.371], [2.088, 4.176, 8.772], [-2.034, 8.357, 8.881], [-6.313, 4.133, 8.876], [-2.137, 4.168, 8.896], [2.173, 8.356, 8.907], [-4.194, 8.432, 10.246], [0.022, 4.144, 10.252], [0.086, 8.383, 10.357], [-4.258, 4.074, 10.362], [-4.13, 12.457, 10.502], [-4.286, 6.283, 11.645], [0.219, 6.21, 11.736], [-0.033, 2.152, 11.836], [-0.078, 10.398, 11.971], [-4.187, 10.322, 11.982], [-2.036, 6.56, 12.741], [-6.271, 6.796, 13.222], [-2.124, 2.024, 13.395], [-2.123, 9.64, 13.46], [2.068, 6.346, 13.622], [-7.378, 3.779, 15.184], [-3.172, 5.193, 15.241], [2.711, 8.517, 15.242], [-1.747, 7.282, 15.232], [1.804, 4.283, 15.48], [-5.664, 5.627, 15.56], [-4.136, 7.802, 15.712], [0.189, 2.185, 15.704], [0.302, 8.573, 15.73], [-2.213, 3.041, 15.987], [-2.521, 9.928, 16.154], [-0.488, 5.218, 16.08], [-4.86, 3.425, 16.327], [3.178, 6.338, 16.397], [-1.685, 0.923, 17.688], [-1.731, 7.827, 17.707], [-5.901, 6.546, 17.938], [-0.031, 9.94, 17.93], [-0.062, 3.131, 18.082], [-4.352, 8.663, 18.148], [-2.639, 10.742, 18.511], [-2.612, 3.764, 18.398], [1.519, 5.093, 18.5], [3.106, 7.198, 18.948], [-5.111, 4.376, 18.978], [-0.963, 5.794, 18.955], [0.574, 7.931, 19.358], [-7.811, 5.153, 19.399], [-3.522, 6.563, 19.427], [-4.438, 2.246, 20.503], [-0.256, 3.651, 20.633], [-4.451, 9.209, 20.665], [-2.833, 11.313, 20.97], [-2.774, 4.367, 20.914], [1.339, 5.808, 21.022], [2.95, 7.904, 21.357], [-5.398, 5.069, 21.414], [-1.213, 6.525, 21.397], [0.346, 8.596, 21.855], [0.435, 1.574, 21.893], [-3.799, 7.096, 21.96], [-2.207, 9.306, 22.394], [-2.205, 2.397, 22.388], [-6.305, 7.91, 22.336], [-7.21, 3.547, 23.529], [-2.941, 5.041, 23.411], [1.19, 6.388, 23.482], [2.704, 8.596, 23.75], [-5.706, 5.694, 23.901], [-1.472, 7.126, 23.878], [0.179, 9.02, 24.334], [0.179, 2.314, 24.342], [-4.004, 7.601, 24.588]]}}, {"contact_face": "(10-11)", "contact_strains_percent": [3.6, 3.1], "area_angstrom2": 87.1, "formula": "Ga36In42P38Pt29", "electron_barrier_eV": 0.55, "hole_barrier_eV": 0.79, "interface_energy_J_per_m2": 0.82, "rough_electron_barriers_at_the_semiconductors_upper_and_lower_faces_from_the_field_in_its_middle_eV": [0.33, 0.77], "k_mesh": [4, 4, 1], "largest_force_eV_per_angstrom": 0.075, "relaxation_settled": true, "thickest_mixed_layer_angstrom": 0.0, "contact_atoms": 65, "contact_atoms_over_3.6_angstrom_from_the_semiconductors": 39, "structure_from_the_learned_potential": {"lattice_angstrom": [[4.174, 8.349, 0.0], [-8.349, 4.174, 0.0], [1.733, 3.098, 36.37]], "species": ["Pt", "Pt", "Pt", "Pt", "Pt", "Pt", "Ga", "Ga", "Ga", "Ga", "Ga", "Ga", "Ga", "Ga", "Ga", "Pt", "Pt", "Pt", "Pt", "Pt", "P", "P", "P", "In", "In", "In", "In", "In", "P", "P", "P", "P", "P", "In", "In", "In", "In", "In", "P", "P", "P", "P", "P", "In", "In", "In", "In", "In", "P", "P", "P", "P", "P", "In", "In", "In", "In", "In", "P", "P", "P", "P", "P", "In", "In", "In", "In", "In", "P", "P", "P", "P", "P", "In", "In", "In", "In", "In", "P", "P", "P", "P", "P", "In", "In", "In", "In", "In", "P", "P", "P", "P", "P", "In", "In", "In", "In", "In", "In", "In", "Pt", "Pt", "Pt", "Pt", "Pt", "Pt", "Ga", "Ga", "Ga", "Ga", "Ga", "Ga", "Ga", "Ga", "Ga", "Pt", "Pt", "Pt", "Pt", "Pt", "Pt", "Ga", "Ga", "Ga", "Ga", "Ga", "Ga", "Ga", "Ga", "Ga", "Pt", "Pt", "Pt", "Pt", "Pt", "Pt", "Ga", "Ga", "Ga", "Ga", "Ga", "Ga", "Ga", "Ga", "Ga"], "cartesian_positions_angstrom": [[3.157, 7.736, -15.468], [-0.92, 6.334, -15.33], [-5.114, 4.974, -15.276], [1.833, 4.995, -15.232], [-2.304, 10.646, -15.178], [-2.267, 3.621, -15.06], [-2.999, 5.876, -13.936], [-4.364, 9.712, -13.948], [-4.312, 2.64, -13.869], [-1.728, 1.452, -13.854], [1.229, 7.038, -13.888], [-1.858, 8.452, -13.822], [-6.088, 7.091, -13.794], [-6.778, 4.296, -13.371], [-0.162, 4.469, -13.337], [3.522, 7.729, -12.594], [0.228, 8.81, -12.529], [0.242, 2.145, -12.459], [-3.979, 7.656, -12.425], [-4.446, 4.855, -12.214], [-0.015, 6.46, -11.74], [-4.227, 9.896, -11.476], [-4.153, 2.639, -11.421], [-6.156, 6.345, -10.549], [-2.402, 6.215, -10.535], [-1.672, 2.092, -10.52], [1.978, 6.226, -10.144], [-2.112, 10.417, -10.118], [-2.047, 4.175, -8.942], [2.112, 8.43, -8.877], [-6.296, 4.292, -8.857], [-2.086, 8.22, -8.838], [-6.282, 8.251, -8.793], [0.018, 8.349, -7.393], [-4.157, 4.164, -7.454], [-4.162, 8.323, -7.362], [-0.004, 0.031, -7.366], [-0.041, 4.18, -7.378], [-4.178, 2.097, -5.917], [-4.167, 6.224, -5.897], [-4.172, 10.438, -5.906], [-0.012, 2.105, -5.876], [0.012, 6.267, -5.895], [2.087, 6.262, -4.428], [-2.087, 2.087, -4.428], [-2.087, 6.262, -4.428], [-2.087, 10.436, -4.428], [-6.262, 6.262, -4.428], [2.087, 8.349, -2.952], [-2.087, 4.174, -2.952], [-2.087, 8.349, -2.952], [-6.262, 4.174, -2.952], [2.087, 4.174, -2.952], [-4.174, 8.349, -1.476], [0.0, 0.0, -1.476], [0.0, 4.174, -1.476], [0.0, 8.349, -1.476], [-4.174, 4.174, -1.476], [-4.174, 10.436, 0.0], [0.0, 2.087, 0.0], [0.0, 6.262, 0.0], [-4.174, 2.087, 0.0], [-4.174, 6.262, 0.0], [-2.087, 6.262, 1.476], [-2.087, 10.436, 1.476], [-6.262, 6.262, 1.476], [2.087, 6.262, 1.476], [-2.087, 2.087, 1.476], [-2.087, 8.349, 2.952], [-6.262, 4.174, 2.952], [2.087, 4.174, 2.952], [2.087, 8.349, 2.952], [-2.087, 4.174, 2.952], [0.0, 4.174, 4.428], [0.0, 8.349, 4.428], [-4.174, 4.174, 4.428], [-4.174, 8.349, 4.428], [0.0, 0.0, 4.428], [0.026, 6.252, 5.928], [-4.199, 2.092, 5.926], [-4.158, 6.256, 5.897], [-4.185, 10.44, 5.879], [0.001, 2.09, 5.913], [-6.24, 6.274, 7.38], [2.132, 6.273, 7.401], [-2.095, 2.144, 7.387], [-2.078, 6.204, 7.384], [-2.145, 10.454, 7.385], [-2.232, 8.306, 8.799], [2.13, 8.4, 8.888], [-6.183, 4.18, 8.896], [-2.092, 4.167, 8.981], [2.03, 4.198, 8.946], [0.121, 0.748, 10.276], [-0.14, 8.404, 10.239], [-4.268, 7.653, 10.336], [-4.136, 3.91, 10.566], [-0.074, 4.257, 10.597], [2.174, 6.44, 11.142], [-2.632, 10.534, 11.622], [-0.025, 10.091, 12.297], [-0.286, 6.65, 12.375], [0.484, 2.397, 12.435], [-4.748, 5.739, 12.431], [3.738, 8.031, 12.681], [-3.456, 8.207, 12.768], [-1.842, 1.858, 13.19], [-5.777, 7.672, 13.616], [-2.484, 5.899, 13.542], [-0.006, 4.58, 13.718], [-4.245, 3.707, 13.821], [-6.731, 4.793, 13.903], [-1.191, 8.5, 13.898], [1.604, 7.374, 13.999], [-4.171, 10.264, 14.126], [-2.038, 3.874, 15.166], [-1.973, 11.074, 15.301], [0.738, 9.53, 15.232], [2.12, 5.28, 15.398], [0.81, 2.657, 15.409], [-3.25, 8.214, 15.53], [1.448, 7.539, 16.723], [-6.904, 4.759, 16.676], [-2.713, 6.043, 16.566], [0.036, 4.635, 16.798], [-4.029, 10.147, 16.918], [-4.051, 3.2, 16.764], [-1.26, 1.706, 16.596], [-5.394, 7.32, 16.825], [-1.187, 8.736, 16.87], [3.548, 8.143, 18.146], [-4.771, 5.29, 18.183], [-0.537, 6.713, 18.255], [-2.047, 4.056, 18.205], [2.206, 5.371, 18.301], [-1.953, 10.923, 18.28], [-1.372, 1.955, 19.449], [-5.527, 7.521, 19.664], [-1.332, 8.871, 19.6], [1.523, 7.299, 19.807], [-6.877, 4.689, 19.554], [-2.691, 6.13, 19.596], [0.088, 4.577, 19.739], [-4.016, 10.127, 19.795], [-4.017, 3.184, 19.765]]}, "structure_relaxed_in_r2scan": {"lattice_angstrom": [[4.174, 8.349, 0.0], [-8.349, 4.174, 0.0], [1.739, 3.048, 36.393]], "species": ["Pt", "Pt", "Pt", "Pt", "Pt", "Pt", "Ga", "Ga", "Ga", "Ga", "Ga", "Ga", "Ga", "Ga", "Ga", "Pt", "Pt", "Pt", "Pt", "Pt", "P", "P", "P", "In", "In", "In", "In", "In", "P", "P", "P", "P", "P", "In", "In", "In", "In", "In", "P", "P", "P", "P", "P", "In", "In", "In", "In", "In", "P", "P", "P", "P", "P", "In", "In", "In", "In", "In", "P", "P", "P", "P", "P", "In", "In", "In", "In", "In", "P", "P", "P", "P", "P", "In", "In", "In", "In", "In", "P", "P", "P", "P", "P", "In", "In", "In", "In", "In", "P", "P", "P", "P", "P", "In", "In", "In", "In", "In", "In", "In", "Pt", "Pt", "Pt", "Pt", "Pt", "Pt", "Ga", "Ga", "Ga", "Ga", "Ga", "Ga", "Ga", "Ga", "Ga", "Pt", "Pt", "Pt", "Pt", "Pt", "Pt", "Ga", "Ga", "Ga", "Ga", "Ga", "Ga", "Ga", "Ga", "Ga", "Pt", "Pt", "Pt", "Pt", "Pt", "Pt", "Ga", "Ga", "Ga", "Ga", "Ga", "Ga", "Ga", "Ga", "Ga"], "cartesian_positions_angstrom": [[3.094, 7.779, -15.516], [-0.929, 6.369, -15.364], [-5.109, 5.002, -15.312], [1.856, 5.036, -15.271], [-2.295, 10.645, -15.246], [-2.198, 3.631, -14.967], [-3.021, 5.9, -13.956], [-4.348, 9.718, -13.971], [-4.325, 2.706, -13.888], [-1.707, 1.433, -13.822], [1.225, 7.06, -13.877], [-1.894, 8.434, -13.879], [-6.116, 7.158, -13.807], [-6.723, 4.357, -13.388], [-0.194, 4.466, -13.346], [3.59, 7.715, -12.695], [0.119, 8.802, -12.475], [0.279, 2.165, -12.479], [-4.012, 7.66, -12.432], [-4.427, 4.824, -12.203], [-0.033, 6.444, -11.748], [-4.231, 9.913, -11.482], [-4.133, 2.598, -11.423], [-6.136, 6.328, -10.541], [-2.428, 6.198, -10.521], [-1.622, 2.105, -10.507], [1.974, 6.212, -10.136], [-2.122, 10.402, -10.104], [-2.047, 4.167, -8.933], [2.11, 8.426, -8.883], [-6.297, 4.275, -8.851], [-2.088, 8.203, -8.842], [-6.292, 8.237, -8.79], [0.022, 8.338, -7.395], [-4.156, 4.149, -7.442], [-4.167, 8.315, -7.357], [-0.013, 0.018, -7.36], [-0.045, 4.177, -7.36], [-4.179, 2.084, -5.919], [-4.169, 6.218, -5.902], [-4.174, 10.43, -5.908], [-0.014, 2.095, -5.877], [0.012, 6.266, -5.893], [2.087, 6.262, -4.428], [-2.087, 2.087, -4.428], [-2.087, 6.262, -4.428], [-2.087, 10.436, -4.428], [-6.262, 6.262, -4.428], [2.087, 8.349, -2.952], [-2.087, 4.174, -2.952], [-2.087, 8.349, -2.952], [-6.262, 4.174, -2.952], [2.087, 4.174, -2.952], [-4.174, 8.349, -1.476], [0.0, 0.0, -1.476], [0.0, 4.174, -1.476], [0.0, 8.349, -1.476], [-4.174, 4.174, -1.476], [-4.174, 10.436, 0.0], [0.0, 2.087, 0.0], [0.0, 6.262, 0.0], [-4.174, 2.087, 0.0], [-4.174, 6.262, 0.0], [-2.087, 6.262, 1.476], [-2.087, 10.436, 1.476], [-6.262, 6.262, 1.476], [2.087, 6.262, 1.476], [-2.087, 2.087, 1.476], [-2.087, 8.349, 2.952], [-6.262, 4.174, 2.952], [2.087, 4.174, 2.952], [2.087, 8.349, 2.952], [-2.087, 4.174, 2.952], [0.0, 4.174, 4.428], [0.0, 8.349, 4.428], [-4.174, 4.174, 4.428], [-4.174, 8.349, 4.428], [0.0, 0.0, 4.428], [0.024, 6.257, 5.93], [-4.197, 2.095, 5.926], [-4.155, 6.263, 5.898], [-4.186, 10.442, 5.877], [-0.007, 2.089, 5.917], [-6.242, 6.28, 7.365], [2.135, 6.28, 7.398], [-2.103, 2.152, 7.391], [-2.075, 6.216, 7.388], [-2.145, 10.46, 7.376], [-2.212, 8.33, 8.804], [2.154, 8.406, 8.892], [-6.199, 4.194, 8.888], [-2.099, 4.178, 8.986], [2.029, 4.2, 8.93], [0.125, 0.746, 10.301], [-0.108, 8.411, 10.242], [-4.259, 7.65, 10.313], [-4.155, 3.905, 10.548], [-0.066, 4.282, 10.582], [2.23, 6.441, 11.131], [-2.641, 10.545, 11.681], [-0.02, 10.109, 12.312], [-0.246, 6.636, 12.358], [0.461, 2.41, 12.434], [-4.723, 5.746, 12.435], [3.73, 8.045, 12.753], [-3.505, 8.226, 12.776], [-1.851, 1.87, 13.195], [-5.815, 7.668, 13.609], [-2.458, 5.926, 13.548], [-0.02, 4.588, 13.725], [-4.22, 3.735, 13.804], [-6.706, 4.82, 13.88], [-1.198, 8.473, 13.862], [1.594, 7.373, 14.0], [-4.212, 10.235, 14.149], [-2.038, 3.863, 15.143], [-1.958, 11.071, 15.223], [0.711, 9.507, 15.248], [2.068, 5.27, 15.413], [0.8, 2.639, 15.4], [-3.202, 8.203, 15.541], [1.449, 7.517, 16.727], [-6.899, 4.739, 16.645], [-2.735, 6.002, 16.548], [0.039, 4.597, 16.835], [-4.042, 10.11, 16.92], [-4.058, 3.218, 16.732], [-1.272, 1.697, 16.587], [-5.386, 7.323, 16.805], [-1.163, 8.7, 16.884], [3.569, 8.124, 18.139], [-4.788, 5.278, 18.14], [-0.514, 6.713, 18.33], [-2.044, 4.046, 18.199], [2.212, 5.359, 18.332], [-1.965, 10.886, 18.251], [-1.396, 1.922, 19.434], [-5.546, 7.476, 19.658], [-1.342, 8.851, 19.616], [1.527, 7.308, 19.806], [-6.862, 4.681, 19.554], [-2.7, 6.113, 19.578], [0.066, 4.586, 19.759], [-4.017, 10.11, 19.797], [-4.017, 3.164, 19.728]]}}], "notes_on_the_results": {"notes": ["the chemical potentials given are in the middle of the range that the two crystals allow; the search could add or remove atoms at those, as if from a reservoir, and the interface energy includes what that gained; had the two crystals been their only source, with pure elements left over, the same cells would give about 1.0 J/m², or less if those elements reacted in turn"]}, "run_times": ["structure search with the learned potential PET-MAD, 4 runs (145 to 195 atoms): 1,021 to 1,378 s each on 16 vCPUs (AMD EPYC).", "r²SCAN relaxation in our DFT code (195 atoms): 369 s on 60 vCPUs (AMD EPYC).", "r²SCAN single point in our DFT code (195 atoms): 370 s on 60 vCPUs (AMD EPYC).", "r²SCAN relaxation in our DFT code, 2 runs (145 to 161 atoms): 189 to 214 s each on 16 vCPUs (AMD EPYC, Intel Xeon).", "r²SCAN single point in our DFT code, 2 runs (145 to 161 atoms): 144 to 160 s each on 60 vCPUs (AMD EPYC)."]}